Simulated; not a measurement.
{"formula": "K2Ca3I8", "space_group": "C2/m", "property": "electric field gradients and quadrupole couplings", "method": {"name": "r²SCAN+rVV10", "program": "dft", "known_error": "In our tests on 74 crystals, 83 quadrupole couplings of various elements lay typically 10% from the measured ones, and within 25% four times in five, though small ones can be far off."}, "notes": ["The gradients are for atoms at rest. Vzz is the tensor's principal value of largest size. A coupling is the size of eQVzz/h, for the isotope's tabulated quadrupole moment Q (Stone, IAEA, INDC(NDS)-0833, 2021). A site's number counts its element's sites in the structure's order.", "Spin–orbit coupling is left out, which can move the gradients at and beside I. In our tests it moved some heavy elements' by next to nothing, and Bi's in Bi₂Se₃ by over half.", "The remaining notes are on the crystal's structure and ground state.", "The gap of a halide in r²SCAN+rVV10 is typically 25 to 35% too narrow, by our tests.", "With spin–orbit coupling a gap in r²SCAN+rVV10 is usually too narrow, so it needn't be nearer the real one than the gap without."], "caution": "Some of these results are doubtful; see the notes after them.", "structure": {"cell": {"a": 17.023, "b": 9.048, "c": 7.846, "beta": 107.82}, "sites": [["K", "4i", 0.2589, 0, 0.836], ["Ca", "2a", 0, 0, 0], ["Ca", "4h", 0, 0.2593, 0.5], ["I", "4i", 0.1078, 0, 0.4054], ["I", "4i", 0.3834, 0, 0.561], ["I", "8j", 0.1081, 0.2409, 0.9009]], "relaxed_in": "r²SCAN+rVV10", "starting_structure": "a calculated one from the Alexandria database"}, "values": {"sites": {"K": {"Vzz_1e21_V_per_m2": -0.93, "asymmetry": 0.18, "isotope": "39K", "quadrupole_coupling_size_MHz": 1.36, "highest_NQR_line_MHz": 0.683}, "Ca1": {"Vzz_1e21_V_per_m2": 1.01, "asymmetry": 0.1, "isotope": "43Ca", "quadrupole_coupling_size_MHz": 0.999, "highest_NQR_line_MHz": 0.214}, "Ca2": {"Vzz_1e21_V_per_m2": 0.22, "asymmetry": 0.86, "isotope": "43Ca", "quadrupole_coupling_size_MHz": 0.215, "highest_NQR_line_MHz": 0.042}, "I1": {"Vzz_1e21_V_per_m2": -2.94, "asymmetry": 0.64, "Vzz_axis": "at 83° to its shortest bond (to Ca)", "isotope": "127I", "quadrupole_coupling_size_MHz": 48.9, "highest_NQR_line_MHz": 13.7}, "I2": {"Vzz_1e21_V_per_m2": -13.4, "asymmetry": 0.1, "Vzz_axis": "at 88° to its shortest bond (to Ca)", "isotope": "127I", "quadrupole_coupling_size_MHz": 222, "highest_NQR_line_MHz": 66.5}, "I3": {"Vzz_1e21_V_per_m2": -9.67, "asymmetry": 0.28, "Vzz_axis": "at 88° to its shortest bond (to Ca)", "isotope": "127I", "quadrupole_coupling_size_MHz": 161, "highest_NQR_line_MHz": 47.6}}}, "ground_state": {"method": "r²SCAN+rVV10", "program": "dft", "energy_above_hull_meV_per_atom": 30, "magnetic_order": "none"}, "notes_on_the_results": {"notes": ["By Löwdin's projections, I1's p orbital along the axis of Vzz holds 1.84 electrons, and the two across it 1.82 each on average; I2's p orbital along the axis of Vzz holds 1.91 electrons, and the two across it 1.82 each on average; I3's p orbital along the axis of Vzz holds 1.90 electrons, and the two across it 1.83 each on average. These counts move charge from anions to cations, so they compare only between sites with like neighbours, and to about 0.03 electron. In our tests an imbalance of under 0.2 electron followed the gradient poorly.", "Where the asymmetry is near 1, Vzz's sign and axis say little."]}, "run_times": {"this_property": ["r²SCAN+rVV10 single point with electric field gradients (13 atoms, 64 k-points): 12 s on 16 vCPUs (Intel Xeon).", "r²SCAN+rVV10 single point (13 atoms, 64 k-points): 9 s on 16 vCPUs (AMD EPYC).", "Together these used 5.6 vCPU-minutes."]}}